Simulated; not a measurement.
{"formula": "LiMgPO4", "space_group": "Pnma", "property": "relaxed structure and ground state", "method": {"name": "revPBE", "program": "dft", "in_general": "The crystal is relaxed with density functional theory in a plane-wave PAW code, using revPBE, a GGA functional, with spin. DFT starts from a learned potential's guess (PET-MAD or PET-OMat) where that lies near the starting structure, and from the starting structure too where the guess goes far. A few collinear magnetic orders are tried wherever a moment survives, and the relaxation keeps the starting symmetry unless such an order lowers it. All this is at 0 K, for perfectly ordered crystals, without zero-point energy, spin–orbit coupling, a Hubbard U or long-range dispersion forces."}, "values": {"volume_Å3_per_atom": 10.69, "density_g_per_cm3": 2.8, "formation_energy_eV_per_atom": -2.396, "band_gap_eV": 5.42, "least_direct_gap_eV": 5.42, "magnetic_order": "none"}, "structure": {"cell": {"a": 10.365, "b": 6.039, "c": 4.784}, "sites": [["Li", "4a", 0, 0, 0], ["Mg", "4c", 0.221, 0.25, 0.4827], ["P", "4c", 0.4044, 0.25, 0.9166], ["O", "4c", 0.0453, 0.25, 0.6983], ["O", "4c", 0.3974, 0.25, 0.2389], ["O", "8d", 0.1661, 0.5454, 0.28]], "relaxed_in": "revPBE", "starting_structure": "a measured one from the Crystallography Open Database", "before_relaxation": {"space_group": "Pnma", "cell": {"a": 10.147, "b": 5.909, "c": 4.692}, "sites": [["Li", "4a", 0, 0, 0], ["Mg", "4c", 0.2217, 0.25, 0.482], ["P", "4c", 0.4048, 0.25, 0.9169], ["O", "4c", 0.0463, 0.25, 0.6986], ["O", "4c", 0.3983, 0.25, 0.241], ["O", "8d", 0.1664, 0.5442, 0.2804]]}}, "measured": ["Measured at an unlisted temperature: a = 10.147 Å, b = 5.909 Å and c = 4.692 Å (Journal of Crystallographic and Spectroscopic Research 12, 99, 1982; COD 1530053). The relaxed volume is 6.4% larger. In the measured cell, the relaxed fractional coordinates put every atom within 0.02 Å of its measured place."], "notes_on_the_results": {"notes": ["Relaxed LiMgPO₄: space group Pnma, 28 atoms in the primitive cell, 10.69 Å³ per atom, 2.80 g/cm³", "Neighbours: Li has 6 O (2 at 2.14, 2 at 2.20 and 2 at 2.23 Å) [LiO₆ octahedron, angles 71 to 109°]. Mg has 6 O at 2.09 to 2.22 Å [MgO₆ octahedron, angles 68 to 116°]. P has 4 O (1 at 1.54, 1 at 1.56 and 2 at 1.58 Å). O1 has 1 P at 1.56 Å, 1 Mg at 2.09 Å and 2 Li at 2.14 Å. O2 has 1 P at 1.54 Å, 1 Mg at 2.17 Å and 2 Li at 2.23 Å. O3 has 1 P at 1.58 Å, 2 Mg at 2.11 and 2.22 Å and 1 Li at 2.20 Å. The shortest Li–Li distance is 3.02 Å, Li–Mg 3.26 Å and Mg–Mg 3.90 Å.", "Formation energy: −2.396 eV per atom, from bcc Li (space group Im-3m), hcp Mg (space group P6_3/mmc), black P (space group Cmce; measured enthalpies start from red P or else from white P, which lies higher) and O₂ molecules.", "Magnetism: no moments survive from a start with parallel spins.", "Band gap (revPBE): 5.42 eV, direct, at Γ."]}, "run_times": {"this_calculation": ["The learned potential PET-MAD, first guess at the structure, which DFT may not use (28 atoms): 13 s on 4 vCPUs (AMD EPYC).", "revPBE single point, 2 runs (28 atoms): 8 s (36 k-points, spin-polarised) and 21 s (120 k-points) on 4 vCPUs.", "revPBE relaxation (28 atoms, 36 k-points, 7 steps): 32 s on 4 vCPUs (Intel Xeon).", "revPBE single point with band energies (28 atoms, 36 k-points, bands at 72 k-points): 10 s on 16 vCPUs (Intel Xeon).", "revPBE single point with band energies (28 atoms, 36 k-points, bands at 4 k-points): 6 s on 4 vCPUs (AMD EPYC).", "Together these used 8.0 vCPU-minutes."]}}